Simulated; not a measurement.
{"formula": "RbPaOCl4", "space_group": "C2/m", "property": "spin–orbit splittings at the band edges", "method": {"name": "r²SCAN with spin–orbit coupling", "program": "dft", "known_error": "In our tests on 11 semiconductors with no atom heavier than tellurium, r²SCAN's split-off energies were typically 5% under the measured ones (in Carrier and Wei, arXiv:cond-mat/0403409), while its gaps are usually too narrow, and its spin splittings have had only one test against measurement (Sakano et al., arXiv:1205.3005)."}, "notes": ["The bands, and so the gap, were made self-consistent with spin–orbit coupling, with no atom moved.", "The crystal has an inversion, which with time reversal keeps every level twofold, so no band's spins are split.", "Coordinates of k are in the reciprocal axes of the conventional cell.", "The remaining notes are on the crystal's structure and ground state.", "Few compounds of Pa have been made, so a missing competing phase is likelier than usual.", "Where empty 5f levels set the gap, that in r²SCAN+rVV10 can be far narrower than a hybrid functional's, and we haven't tested it against measurement.", "With spin–orbit coupling a gap in r²SCAN+rVV10 is usually too narrow, so it needn't be nearer the real one than the gap without."], "caution": "The crystal's structure or ground state is in some doubt; see the notes after the results.", "structure": {"cell": {"a": 12.089, "b": 4.167, "c": 7.931, "beta": 109.67}, "sites": [["Rb", "2a", 0, 0, 0], ["Pa", "2d", 0, 0.5, 0.5], ["O", "2c", 0, 0, 0.5], ["Cl", "4i", 0.3444, 0, 0.1784], ["Cl", "4i", 0.3503, 0, 0.6708]], "relaxed_in": "r²SCAN+rVV10", "starting_structure": "a guess, made by putting other elements into another crystal's structure, and relaxing or resizing it with learned potentials"}, "values": {"r²SCAN_gap_without_the_coupling_eV": 3.08, "r²SCAN_gap_with_the_coupling_eV": 2.81, "valence_top_at": "Γ", "conduction_bottom_at": "zone-boundary point k = (0.5, 0.5, 0)", "valence_spin_splitting_meV": 0, "valence_spin_splitting_coefficient_α_eV_Å": 0, "conduction_spin_splitting_meV": 0, "conduction_spin_splitting_coefficient_α_eV_Å": 0}, "ground_state": {"method": "r²SCAN+rVV10", "program": "dft", "energy_above_hull_meV_per_atom": 0, "magnetic_order": "none"}, "notes_on_the_results": {"notes": ["Without the coupling, the conduction edge at the zone-boundary point k = (0.5, 0.5, 0) has three levels within 263 meV. With it, the second pair of levels there lies 325 meV higher than the first, and the third 411 meV higher. The closest fit to one threefold level has a split-off energy of 295 meV. That doesn't count as a value, since they may be unrelated f levels of Pa.", "Without the coupling, the valence edge isn't a threefold level that lies clear of the other bands, so it gets no split-off energy.", "The remaining notes are on the crystal's structure and ground state.", "The crystal's strongest bonds, judged by their lengths, formed layers before its relaxation, and now form a three-dimensional network."]}, "run_times": {"this_property": ["r²SCAN single point, 2 runs (7 atoms): 8 s (60 k-points) and 13 s (225 k-points) on 4 vCPUs (AMD EPYC).", "r²SCAN single point with band energies, 2 runs (7 atoms, 60 k-points): 9 s (bands at 21 k-points) and 13 s (bands at 87 k-points) on 4 vCPUs (AMD EPYC).", "r²SCAN+SOC single point with band energies (7 atoms, 60 k-points, with a search for the band edges over many further k-points): 10 s on 16 vCPUs (AMD EPYC).", "Together these used 5.5 vCPU-minutes."]}}